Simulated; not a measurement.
{"formula": "ScSb3S6", "space_group": "P2_1/m", "property": "vacancy", "of": {"defect": "S vacancy", "site": ["S", "2e", 0.1138, 0.25, 0.4342], "charge": 0}, "method": {"name": "r²SCAN+rVV10 supercell, relaxed in a fixed cell", "program": "dft", "known_error": "In 25 pure metals the vacancy's energy was 0.3 eV from the measured one on average and up to 1.1 eV off, and five vacancies other than O's in compounds with a gap were 0.2 to 1.1 eV too low; no alloy or metallic compound was checked, and of magnetic compounds only two oxides, whose O vacancies were 0.3 and 0.9 eV too high."}, "notes": ["It is in a supercell of 60 atoms that repeats every 11.0 Å.", "In the compound the chemical potential of S is at most its element's, and wherever it is lower, the vacancy costs less by as much.", "Only the neutral defect was calculated, though in a crystal with a gap a charged one may cost less.", "An element's sites are numbered in the order in which the structure lists them.", "The values leave out spin–orbit coupling.", "The remaining notes are on the crystal's structure and ground state.", "Without spin–orbit coupling, a narrow gap in r²SCAN+rVV10 of a compound of Sb, Te, Hg or Tl can be too wide as well as too narrow."], "structure": {"cell": {"a": 10.998, "b": 3.721, "c": 11.532, "beta": 97.74}, "sites": [["Sc", "2e", 0.1814, 0.25, 0.0227], ["Sb", "2e", 0.3367, 0.25, 0.4043], ["Sb", "2e", 0.5734, 0.25, 0.1648], ["Sb", "2e", 0.9869, 0.25, 0.7122], ["S", "2e", 0.1138, 0.25, 0.4342], ["S", "2e", 0.2728, 0.25, 0.7954], ["S", "2e", 0.6306, 0.25, 0.4496], ["S", "2e", 0.6298, 0.25, 0.9667], ["S", "2e", 0.7981, 0.25, 0.8036], ["S", "2e", 0.9544, 0.25, 0.1003]], "relaxed_in": "r²SCAN+rVV10", "starting_structure": "a calculated one from the Alexandria database"}, "values": {"formation_energy_with_its_atom_put_in_its_element_eV": 1.5, "the_same_with_no_atom_moved_eV": 2.12, "element_as": "orthorhombic S₈ (space group Fddd)", "change_of_net_moment_muB": 0.0}, "ground_state": {"method": "r²SCAN+rVV10", "program": "dft", "energy_above_hull_meV_per_atom": 50, "magnetic_order": "none"}, "notes_on_the_results": {"notes": ["Of the sites that DFT relaxed, the cheapest is S1.", "Relaxing moves the nearest atoms: 3 Sb by between 0.76 Å inwards and 0.33 Å outwards. The only distance that shortens by 0.4 Å or more, to under 3.6 Å, is Sb–Sb, from 4.08 to 3.08 Å.", "The crystal's gap in r²SCAN+rVV10 is 0.96 eV, and the vacancy leaves no level deep in it, and no free electrons or holes. Its filled levels lie in the valence band or near it, so any electrons that it frees lie that low, which doesn't rule out a deep donor.", "One S lies 7.8 Å away, about as far as the supercell reaches, yet its bond to one Sb, which is 5.2 Å from the defect, goes from 2.86 to 2.97 Å. So the distortion may be that of the defect and its copies together, and a lone one's may differ. A learned potential (PET-OMat) gave DFT its first guesses. It also pushed the atoms around this vacancy to look for other minima, and the lowest that it reached in that way led DFT to the form that counts. Such a search can miss a still lower one. Also relaxed: S5, 0.05 eV higher (its largest move is Sb's 0.62 Å and its shortest new contact is Sb–Sb at 3.48 Å); S4, 0.07 eV higher (its largest move is Sb's 0.53 Å); S2, 0.14 eV higher (its largest move is Sb's 0.24 Å and its shortest new contact is Sb–Sb at 3.30 Å); S3, 0.22 eV higher; S1 from its first guess, 0.26 eV higher; S6, 0.76 eV higher."]}, "run_times": {"this_property": ["The learned potential PET-OMat, relaxations of a supercell with a vacancy (59 atoms, 6 defect positions): 99 s on 16 vCPUs (AMD EPYC).", "r²SCAN+rVV10 relaxation in a fixed cell, 12 runs (8 k-points): from 30 s (59 atoms, 5 steps) to 81 s (59 atoms, 8 steps) on 16 vCPUs, summing to 10 min.", "r²SCAN+rVV10 single point, 33 runs: from 18 s (20 atoms, 108 k-points) to 1.7 min (59 atoms, 36 k-points) on 16 vCPUs, summing to 26 min.", "r²SCAN+rVV10 single point (20 atoms, 24 k-points): 25 s on 4 vCPUs (Intel Xeon).", "Together these used 10 vCPU-hours.", "Its runs, timed or not, include those on the perfect crystal, but not any shared ones behind its element's energy."]}}